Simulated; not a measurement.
{"formula": "ScMgTl2", "space_group": "P4/mmm", "property": "orbital make-up of the electronic states", "method": {"name": "r²SCAN, with Löwdin's projections of the states", "program": "our DFT code", "known_error": "In our tests on 61 crystals, our DFT code and VASP agreed within 0.05 eV on a centre and 1 point on a share nine times in ten, but another choice of orbitals often changes a share by 10 to 60% of itself, and typically moves a centre by 0.1 eV, or by 0.3 for an early metal's d and 0.7 for a metal's p."}, "notes": ["Our DFT code projects the states on free atoms' orbitals, made orthogonal by Löwdin's method, and our own script averages over energy, so counts and shares are approximate.", "A shell's centre is the mean energy of the middle 80% of its filled states, over all its element's atoms, and its marks are the means around their 10% and 90% points. Its count includes its share of the bonds, so a formally empty shell has one too.", "Energies are from the Fermi level, and states are counted down to −17 eV. A shell may have gaps between its marks, so its centre is a mean and needn't be a level. Weight in a distant band can pull a mark far out, and the centre too.", "Densities of states are of both spins, and are converged to about 5%, except beside narrow peaks and in dips. Those at the Fermi level are averaged over about 0.1 eV, so beside a steep edge they take in its tail.", "The rest of the states lies in shells that aren't named, such as most elements' outer s, or in no orbital, as between the atoms. Most metals' empty p shells aren't projected on, so their neighbours' counts and shares take in part of that weight.", "The d shell of Sc is wide enough to take in part of the neighbours' states, so its weight in the filled states and at the Fermi level can be too high.", "These states are calculated without spin–orbit coupling, which would split Tl 6p."], "values": {"filled_shells": {"Sc 3d": {"electrons_per_atom": 2.0, "centre_eV": -1.48, "lower_mark_eV": -5.7, "upper_mark_eV": -0.3}, "Tl 6s": {"electrons_per_atom": 1.4, "centre_eV": -6.85, "lower_mark_eV": -9.2, "upper_mark_eV": -2.9}, "Tl 6p": {"electrons_per_atom": 2.5, "centre_eV": -2.72, "lower_mark_eV": -7.4, "upper_mark_eV": -0.6}}, "states_at_the_fermi_level_per_eV_per_atom": 0.35, "mean_states_per_eV_per_atom_in_ranges_from_the_fermi_level": {"−1.5 to 0 eV": 0.51, "−0.3 to 0 eV": 0.38, "0 to 0.3 eV": 0.38, "0 to 1.5 eV": 0.58}, "shares_at_the_fermi_level_percent": {"Sc 3d": 52, "Tl 6p": 32, "Tl 6s": 6, "the rest": 11}, "states_at_the_fermi_level_per_eV_per_atom_of_its_element": {"Sc 3d": 0.72, "Tl 6s": 0.04, "Tl 6p": 0.22}}, "structure": {"cell": {"a": 4.622, "c": 4.268}, "sites": [["Sc", "1a", 0, 0, 0], ["Mg", "1c", 0.5, 0.5, 0], ["Tl", "2e", 0, 0.5, 0.5]], "relaxed_in": "r²SCAN", "starting_structure": "a calculated one from the Alexandria database"}, "ground_state": {"method": "r²SCAN", "program": "our DFT code", "energy_above_hull_meV_per_atom": 0, "magnetic_order": "none"}, "notes_on_the_results": {"notes": ["Within 1.5 eV of the Fermi level the density of states, per eV and atom and averaged over about 0.1 eV, is highest (0.91) at the upper end of that range. Within 1.5 eV of the Fermi level it is lowest (0.34) at −0.05 eV."]}, "run_times": {"this_property": ["Our DFT code, r²SCAN single point with density of states (4 atoms, 8×8×8 k-mesh, 2,940-point k-mesh for the density of states): 17 s on 4 vCPUs (Intel Xeon)."]}}